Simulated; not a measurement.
{"material": "amorphous Ge₂₂Te₇₈", "family": "selector and phase-change alloys", "design": {"base": "Te", "second": "Ge", "second_percent": 22, "third": null, "third_percent": 0, "fourth": null, "fourth_percent": 0}, "nominal_atomic_percent": {"Ge": 22.0, "Te": 78.0}, "method": "One cell of this glass, which learned potentials quenched from the melt and DFT then relaxed. One cell's values scatter about the glass's. The melts were cooled under a load, which was chosen to bring six trial glasses near their measured densities. So fast a quench leaves more disorder than a real glass has, and the composition may really crystallise or unmix. VASP then calculated the cells in r²SCAN+rVV10 at one k-point, without spin. A learned potential proposes how the ions follow a strain or a field, and directions in which it slides are pinned. That can leave one cell's modulus a fifth too high. The moduli are Voigt's averages, an upper bound. Neighbours are counted within 0.4 Å of the sum of their covalent radii but not across four-membered rings, and their means are over the atoms. The mean bond length averages each kind of bond's median. The formation energy is from the elements' crystals and molecules, with no correction. The electrons' responses are plain r²SCAN's. The spectrum is of independent electrons on a finer mesh, with the empty bands raised by HSE06's shift. Tauc's line is fitted where α is 100,000 to 400,000 per cm. The index is at 1550 nm, from that spectrum alone. The index leaves out the defects' absorption, below the Tauc gap or under 0.25 eV in r²SCAN. A nearly gapless cell's index can be a fifth from the others'.", "check_against_measurements": {"summary": "Against measurements on chalcogenide films and glasses, this method's mean error, and its root-mean-square error in a change, were: density 3% low and 4% (32 cases, and 1 with no value); Young's modulus 14% low and 20% (32 cases); index 7% high and 11% (18 cases); dielectric constant κ 4% high and 24% (8 cases, and 2 with no value); Tauc gap 22% low and 29% (27 cases). Over amorphous materials of all sorts, they were 1% high and 2% for 50 bond lengths, and 1% high and 13% for 53 coordination numbers. Between like materials the Tauc gap did no better than predicting no change. There were too few cases to judge dielectric constant κ. No formation energy or thermal conductivity was compared.", "properties": {"density": {"bar": "met", "least_change_taken_as_resolved": "10%"}, "Young's modulus": {"bar": "missed, with an error in a change of 20%, against a bar of 13% and 44% for predicting no change", "least_change_taken_as_resolved": "22%"}, "refractive index": {"bar": "missed, with an error in a change of 11%, against a bar of 3.5% and 22% for predicting no change", "least_change_taken_as_resolved": "13%"}, "mean bond length": {"bar": "missed, with an error in a change of 2.7% among films, against a bar of 2% and 22% for predicting no change", "least_change_taken_as_resolved": "4%"}, "mean coordination number": {"bar": "missed, with an error in a change of 13% (15% among films), against a bar of 10% and 69% for predicting no change", "least_change_taken_as_resolved": "17%"}}, "failed": {"Tauc gap, between like materials": "an error in a change of 29%, against a bar of 9% and 24% for predicting no change"}}, "atoms_in_the_cell": {"Ge": 22, "Te": 78}, "density_g_per_cm3": 5.368, "youngs_modulus_gpa": 17.291, "mean_coordination": 2.56, "mean_bond_length_angstrom": 2.693, "formation_energy_ev_per_atom": 0.073, "refractive_index": 4.026, "tauc_gap_ev": 0.719, "bulk_modulus_gpa": 13.681, "shear_modulus_gpa": 6.705, "hse06_gap_between_levels_at_gamma_ev": 0.438, "failures": ["It gave no response to a field. Its gap in r²SCAN is under 0.25 eV, which is too narrow for a finite field."], "structure_from_the_learned_potential": {"cubic_cell_side_angstrom": 15.219, "positions_angstrom": {"Ge": [[9.584, 5.999, 4.088], [11.45, 5.898, 7.996], [0.543, 11.889, 8.561], [9.259, 0.381, 6.373], [3.22, 9.682, 10.073], [1.868, 1.239, 14.872], [11.314, 13.458, 4.508], [5.195, 5.994, 3.518], [5.493, 3.579, 13.917], [3.224, 8.466, 13.337], [8.976, 10.955, 14.128], [13.812, 3.45, 14.397], [2.983, 11.251, 1.373], [12.745, 6.27, 5.862], [0.149, 7.328, 0.263], [12.089, 6.826, 13.422], [4.273, 2.251, 3.476], [15.203, 14.56, 11.535], [0.877, 4.919, 6.977], [4.314, 1.607, 14.859], [12.264, 10.128, 8.887], [7.707, 3.637, 1.804]], "Te": [[4.01, 8.725, 2.162], [1.426, 14.289, 8.187], [0.966, 1.642, 2.059], [3.378, 1.067, 5.654], [10.853, 7.641, 11.293], [9.863, 2.254, 9.69], [14.809, 14.625, 5.877], [10.161, 4.426, 2.125], [10.852, 13.668, 7.055], [14.614, 13.491, 0.149], [3.467, 4.638, 6.927], [5.398, 12.611, 9.619], [9.327, 4.577, 6.304], [12.214, 11.56, 11.098], [14.224, 5.179, 1.093], [9.294, 13.539, 2.845], [2.383, 10.231, 7.723], [3.488, 11.85, 11.548], [3.824, 4.778, 12.291], [10.746, 9.759, 0.386], [7.423, 2.681, 12.359], [2.597, 3.88, 2.353], [0.027, 2.889, 5.573], [5.143, 7.922, 9.799], [0.547, 2.454, 12.989], [2.7, 6.615, 15.098], [13.095, 14.359, 13.178], [4.995, 0.357, 1.822], [11.074, 15.053, 10.431], [4.333, 3.077, 10.177], [1.98, 13.893, 14.442], [7.576, 12.936, 11.302], [5.19, 15.087, 13.098], [13.227, 4.234, 4.288], [7.019, 9.627, 8.644], [13.702, 15.208, 9.395], [14.065, 8.512, 13.599], [11.472, 7.776, 4.153], [11.434, 12.654, 1.084], [6.761, 9.87, 0.091], [6.916, 12.39, 6.412], [7.992, 5.323, 11.805], [1.884, 10.503, 14.208], [9.883, 7.158, 14.762], [10.774, 2.229, 5.236], [12.724, 0.328, 3.857], [8.026, 1.281, 0.696], [12.811, 3.64, 8.7], [10.044, 2.317, 14.278], [7.332, 14.653, 4.836], [1.772, 7.881, 11.242], [5.38, 12.208, 0.54], [1.765, 7.978, 3.962], [0.093, 4.553, 9.435], [12.395, 1.799, 0.6], [4.358, 7.104, 5.922], [6.393, 5.389, 0.329], [7.563, 10.29, 4.64], [8.814, 10.4, 11.532], [13.756, 11.2, 7.058], [12.75, 11.559, 3.507], [15.05, 11.696, 11.107], [3.511, 13.672, 4.819], [5.81, 8.727, 12.751], [7.744, 1.139, 8.333], [12.491, 4.471, 12.414], [4.804, 10.089, 4.551], [15.097, 9.047, 2.194], [7.532, 7.369, 3.181], [13.105, 7.724, 9.598], [3.334, 0.74, 11.193], [7.351, 5.198, 9.147], [8.956, 7.612, 8.103], [10.157, 10.15, 7.386], [0.884, 12.985, 4.033], [15.14, 7.334, 6.373], [6.487, 3.522, 4.22], [9.278, 13.486, 14.244]]}}, "structure_relaxed_by_dft": {"cubic_cell_side_angstrom": 15.288, "positions_angstrom": {"Ge": [[9.654, 6.032, 4.091], [11.538, 5.854, 7.911], [0.536, 11.995, 8.6], [9.464, 0.35, 6.488], [3.249, 9.724, 10.085], [1.893, 1.242, 15.006], [11.433, 13.45, 4.543], [5.242, 6.031, 3.586], [5.505, 3.594, 13.957], [3.172, 8.451, 13.324], [8.956, 10.99, 14.241], [13.815, 3.441, 14.474], [2.879, 11.229, 1.325], [12.879, 6.268, 5.84], [0.042, 7.36, 0.179], [12.005, 6.88, 13.398], [4.288, 2.287, 3.522], [15.254, 14.633, 11.61], [0.959, 4.976, 7.172], [4.349, 1.634, 14.973], [12.33, 10.192, 8.882], [7.664, 3.704, 1.797]], "Te": [[3.942, 8.685, 2.056], [1.47, 14.392, 8.276], [0.938, 1.635, 2.115], [3.504, 1.077, 5.721], [10.888, 7.599, 11.147], [10.022, 2.35, 9.792], [14.974, 14.724, 5.895], [10.141, 4.398, 2.158], [11.007, 13.629, 7.116], [14.584, 13.607, 0.151], [3.553, 4.806, 7.264], [5.436, 12.549, 9.564], [9.477, 4.582, 6.311], [12.301, 11.695, 11.063], [14.16, 5.237, 1.043], [9.391, 13.63, 2.894], [2.408, 10.362, 7.742], [3.503, 11.883, 11.578], [3.774, 4.714, 12.304], [10.771, 9.808, 0.417], [7.513, 2.75, 12.422], [2.549, 3.873, 2.388], [0.097, 2.926, 5.744], [5.171, 7.942, 9.846], [0.558, 2.487, 13.145], [2.596, 6.623, 15.1], [13.074, 14.506, 13.175], [5.022, 0.368, 1.897], [11.223, 15.226, 10.554], [4.296, 2.938, 10.243], [1.927, 13.945, 14.589], [7.637, 12.914, 11.158], [5.224, 15.137, 13.233], [13.489, 4.262, 4.291], [7.206, 9.55, 8.715], [13.853, 0.02, 9.416], [14.019, 8.542, 13.576], [11.587, 7.777, 4.125], [11.448, 12.742, 1.043], [6.691, 9.93, 0.099], [6.963, 12.546, 6.359], [7.848, 5.44, 11.827], [1.841, 10.52, 14.154], [9.84, 7.226, 14.792], [11.04, 2.162, 5.38], [12.843, 0.293, 3.933], [8.052, 1.319, 0.753], [12.89, 3.629, 8.71], [10.106, 2.28, 14.408], [7.493, 14.861, 4.892], [1.747, 7.901, 11.189], [5.322, 12.25, 0.65], [1.739, 7.988, 3.895], [0.044, 4.617, 9.584], [12.433, 1.836, 0.7], [4.354, 7.192, 5.96], [6.311, 5.452, 0.306], [7.527, 10.447, 4.625], [8.751, 10.363, 11.676], [13.847, 11.267, 7.064], [12.888, 11.605, 3.484], [15.082, 11.687, 11.151], [3.587, 13.776, 4.864], [5.783, 8.815, 12.773], [7.935, 1.172, 8.411], [12.497, 4.492, 12.494], [4.792, 10.06, 4.441], [15.148, 9.075, 2.142], [7.586, 7.402, 3.24], [13.149, 7.761, 9.524], [3.29, 0.659, 11.394], [7.335, 5.242, 9.15], [9.027, 7.527, 7.982], [10.164, 10.184, 7.412], [0.984, 13.095, 4.032], [15.253, 7.353, 6.444], [6.505, 3.579, 4.255], [9.277, 13.526, 14.388]]}}, "run_times": ["melt and quench on a learned NEP in LAMMPS, and an anneal on PET-MAD-S 1.6, 6 runs (100 atoms): 692 to 1,194 s each on 4 vCPUs (AMD EPYC, Intel Xeon).", "r²SCAN+rVV10 relaxation in VASP, 6 runs (100 atoms): 1,185 to 2,951 s each on 16 vCPUs (AMD EPYC, Intel Xeon).", "r²SCAN response to a field in VASP, with no result, 3 runs: 76 to 128 s each on 16 vCPUs (Intel Xeon).", "r²SCAN+rVV10 elastic constants in VASP, 6 runs (100 atoms): 833 to 1,439 s each on 16 vCPUs (AMD EPYC, Intel Xeon).", "HSE06 levels in VASP, 4 runs (100 atoms): 172 to 254 s each on 16 vCPUs (AMD EPYC, Intel Xeon).", "r²SCAN optical spectrum in VASP, 4 runs (100 atoms): 440 to 545 s each on 16 vCPUs (AMD EPYC, Intel Xeon).", "r²SCAN response to a field in VASP (100 atoms): 3,956 s on 16 vCPUs (AMD EPYC)."]}